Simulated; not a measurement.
{"formula": "KGaH4", "space_group": "Pnma", "property": "elastic stiffness", "method": {"name": "r²SCAN, from the stresses under strains of about 1% with the atoms relaxed, at 0 K", "program": "our DFT code", "known_error": "In our tests of r²SCAN on semiconductors and insulators without moments, the bulk modulus was typically 6% from the measured one (167 crystals), and the shear modulus 4%, mostly too high (57)."}, "notes": ["The constants are the independent ones, in Voigt's notation, with x along a and y in the plane of a and b.", "The first three moduli are a polycrystal's, as Hill's means of Reuss's and Voigt's bounds, and they give the sound speeds and the Debye temperature. The hydrostatic bulk modulus is a single crystal's, in the limit of zero pressure. The minimum conductivity is Cahill's estimate of what vibrations alone would carry in the same solid fully disordered, at high temperature, and isn't the crystal's.", "An elastically stable crystal can still have unstable vibrations.", "The remaining notes are on the crystal's structure and ground state.", "The gap in r²SCAN is typically 20 to 30% too narrow, by our tests."], "values": {"bulk_modulus_GPa": 13.2, "shear_modulus_GPa": 7.3, "young_modulus_GPa": 18.5, "poisson_ratio": 0.27, "elastically_stable": true, "elastic_constants_GPa": {"C11": 22.7, "C12": 12.6, "C13": 5.1, "C22": 21.9, "C23": 5.9, "C33": 27.5, "C44": 4.8, "C55": 7.8, "C66": 10.2}, "density_g_per_cm3": 2.11, "hydrostatic_bulk_modulus_GPa": 13.2, "bulk_modulus_bounds_GPa": [13.2, 13.2], "shear_modulus_bounds_GPa": [6.8, 7.8], "universal_anisotropy_index": 0.7, "bulk_over_shear_modulus": 1.81, "young_moduli_along_x_y_z_GPa": [15.3, 14.5, 25.7], "linear_compressibilities_along_x_y_z_per_TPa": [24.6, 24.4, 26.6], "longitudinal_sound_speed_km_per_s": 3.3, "transverse_sound_speed_km_per_s": 1.86, "mean_sound_speed_km_per_s": 2.07, "debye_temperature_K": 251, "minimum_lattice_thermal_conductivity_W_per_m_K": 0.65}, "structure": {"cell": {"a": 8.944, "b": 5.511, "c": 7.213}, "sites": [["K", "4c", 0.1793, 0.25, 0.1651], ["Ga", "4c", 0.0668, 0.25, 0.6905], ["H", "4c", 0.1998, 0.25, 0.546], ["H", "4c", 0.4078, 0.25, 0.904], ["H", "8d", 0.0835, 0.0175, 0.8198]], "relaxed_in": "r²SCAN", "starting_structure": "a measured one, of the deuterated compound, from the Crystallography Open Database"}, "ground_state": {"method": "r²SCAN", "program": "our DFT code", "energy_above_hull_meV_per_atom": 0, "magnetic_order": "none"}, "notes_on_the_results": {"notes": ["The remaining notes are on the crystal's structure and ground state.", "An estimate puts this formula's other structure higher. It rests on a stored DFT result in ABINIT's r²SCAN, shifted by a fit to the scale of our DFT code's r²SCAN. Only the shift depends on a structure that a learned potential relaxed."]}, "run_times": {"this_property": ["Our DFT code, r²SCAN relaxation in a fixed cell for the elastic constants, 7 runs (24 atoms, 48 k-points): from 10 s (4 steps) to 17 s (5 steps) on 16 vCPUs (AMD EPYC), summing to 84 s."]}}